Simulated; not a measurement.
{"formula": "Li2Sc2Pd2PbSn", "space_group": "P-4m2", "property": "effective masses", "method": {"name": "r²SCAN without spin–orbit coupling or phonons, as the bare bands' conductivity masses, averaged over each edge's carriers at 300 K", "program": "The DFT code and BoltzTraP2 26.3.1", "known_error": "In our tests against HSE06 with spin–orbit coupling, r²SCAN's mean masses were 8% off for the electrons of 12 semiconductors and 13% off for the holes of nine, which were mostly too light."}, "notes": ["A carrier's mass is the harmonic mean over directions.", "The distance to the next band is the least at one k-point, among the states within 0.1 eV of the edge.", "Coordinates of k are in the reciprocal axes of the conventional cell.", "The remaining notes are on the crystal's structure and ground state.", "Without spin–orbit coupling, the gap in r²SCAN of a compound of Pb, Bi or Po can be far wider than the real one, as it is in PbTe and Bi₂Te₃."], "caution": "Some of these results are doubtful; see the notes after them.", "structure": {"cell": {"a": 4.625, "c": 6.546}, "sites": [["Li", "2g", 0, 0.5, 0.255], ["Sc", "1a", 0, 0, 0], ["Sc", "1c", 0.5, 0.5, 0.5], ["Pd", "2g", 0, 0.5, 0.7398], ["Pb", "1b", 0.5, 0.5, 0], ["Sn", "1d", 0, 0, 0.5]], "relaxed_in": "r²SCAN", "starting_structure": "a calculated one from the Open Quantum Materials Database"}, "values": {"electron_mass_mₑ": 0.87, "electron_masses_by_direction_mₑ": {"in the ab plane": 0.85, "along c": 0.93}, "electron_density_of_states_mass_mₑ": 4.1, "effective_density_of_conduction_states_at_300_K_per_cm3": 2.1e+20, "conduction_bottom_at": "Γ", "distance_to_the_next_conduction_band_eV": 0.0, "hole_mass_mₑ": 0.36, "hole_density_of_states_mass_mₑ": 2.0, "effective_density_of_valence_states_at_300_K_per_cm3": 6.8e+19, "valence_top_at": "near k = (0.21, 0, 0)", "distance_to_the_next_valence_band_eV": 0.09}, "ground_state": {"method": "r²SCAN", "program": "dft", "energy_above_hull_meV_per_atom": 0, "magnetic_order": "none"}, "notes_on_the_results": {"notes": ["HSE06 puts the conduction bottom at Z, so the electrons' masses may differ from these."]}, "run_times": {"this_property": ["r²SCAN single point with band energies, 2 runs (8 atoms, 150 k-points): 9 s (bands at 2 k-points) and 15 s (bands at 50 k-points) on 4 vCPUs (Intel Xeon).", "r²SCAN single point with band energies, 5 runs (8 atoms, 150 k-points): from 8 s (bands at 235 k-points) to 31 s (bands at 320 k-points) on 16 vCPUs (Intel Xeon), summing to 72 s.", "BoltzTraP2, band interpolation and Boltzmann transport (8 atoms, 5 bands, 765 irreducible k-points): 25 s on 4 vCPUs (Intel Xeon).", "Together these used 22 vCPU-minutes."]}}